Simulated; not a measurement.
{"formula": "MgF2", "space_group": "P4_2/mnm", "property": "a dopant's or impurity's charge states, levels and formation energy", "of": {"defect": "interstitial Mo"}, "series": ["Guests between the atoms in MgF2 (P4_2/mnm)", "Mo between the atoms in different crystals"], "results": {"r²SCAN": {"method": {"name": "r²SCAN supercell at one k-point, searched from several starting structures in PBEsol, corrected for its size, and set against HSE06's band edges", "program": "VASP 6.6.1 for the supercells and the alignment of the band edges, and our DFT code for the host's permittivities, gap in HSE06 and competing phases, with our own scripts for the search, the relaxations and the size correction", "known_error": "As it's run here, against 10 measured levels of interstitials (all in Si or Ge), this method was 0.08 eV off on average, or 7% of the gap (18% at worst), where guessing mid-gap is 27% off. Any that it didn't find in the gap (2) count as at its edge. That passed our mark. As it's run here, against 33 measured levels of 4d and 5d metals on a site (21 in Si or Ge), this method was 0.18 eV off on average, or 14% of the gap (35% at worst), and mostly too high, where guessing mid-gap is 26% off. Any that it didn't find in the gap (5) count as at its edge. That passed our mark. The tests of the method as it's run here weren't blind: the calculation, and our rules for which values count, were refined after results on those cases had been seen, though nothing was fitted to them. Formation energies were checked only for 8 interstitial 3d metals in Si, and were 0.43 eV (16%) from measured ones on average, and mostly too low.", "formation_energies": "They are VASP's, and aren't shifted to our DFT code's, since no repeat in that code gave one. Only one of the host's elements is set by our DFT code's formation energy of the host. VASP's PAW files here are lighter, and on 247 binary compounds such files' formation energies differed from our DFT code's by 2% on average, but by up to 0.6 eV an ion in oxides."}, "values": {"stable_charges": null, "transition_levels": null, "formation_energy_with_fermi_level_at_valence_band_top_eV": null, "formation_energy_with_fermi_level_in_mid_gap_eV": null}}, "HSE06": {"method": {"name": "HSE06 supercell at one k-point, with the atoms relaxed from where r²SCAN left them after a search in PBEsol, and also from where the other hybrid did, and corrected for its size", "program": "Our DFT code, after the semilocal runs in VASP 6.6.1, with our own scripts for the search, the relaxations and the size correction", "known_error": "As it's run here, against 9 measured levels of interstitials (all in Si or Ge), this method was 0.13 eV off on average, or 12% of the gap (28% at worst), where guessing mid-gap is 26% off. Any that it didn't find in the gap (2) count as at its edge. That missed our pass mark, since it lacked over a fifth of the levels. It gave no value for 1 more. As it's run here, against 33 measured levels of 4d and 5d metals on a site (21 in Si or Ge), this method was 0.12 eV off on average, or 10% of the gap (32% at worst), and mostly too high, where guessing mid-gap is 26% off. Any that it didn't find in the gap (6) count as at its edge. That passed our mark. The tests of the method as it's run here weren't blind: the calculation, and our rules for which values count, were refined after results on those cases had been seen, though nothing was fitted to them."}, "values": {"stable_charges": null, "transition_levels": null}}, "DD-RSH-CAM": {"method": {"name": "DD-RSH-CAM supercell at one k-point, with the atoms relaxed from where r²SCAN left them after a search in PBEsol, and also from where the other hybrid did, and corrected for its size", "program": "Our DFT code, after the semilocal runs in VASP 6.6.1, with our own scripts for the search, the relaxations and the size correction", "known_error": "As it's run here, against 9 measured levels of interstitials (all in Si or Ge), this method was 0.23 eV off on average, or 20% of the gap (54% at worst), and mostly too high, where guessing mid-gap is 26% off. Any that it didn't find in the gap (2) count as at its edge. That missed our pass mark, since it lacked over a fifth of the levels. It gave no value for 1 more. As it's run here, against 31 measured levels of 4d and 5d metals on a site (21 in Si or Ge), this method was 0.17 eV off on average, or 13% of the gap (32% at worst), and mostly too high, where guessing mid-gap is 25% off. Any that it didn't find in the gap (6) count as at its edge. That passed our mark. It gave no value for 2 more. The tests of the method as it's run here weren't blind: the calculation, and our rules for which values count, were refined after results on those cases had been seen, though nothing was fitted to them."}, "values": {"stable_charges": null, "transition_levels": null}}}, "explaining_quantities": {"about": "These are for the first supercell, and the charges that came out stable, except those whose energy is only an estimate. Each functional relaxes from the last one's structure, and stops once it's predicted to gain under 8 meV more (16 in r²SCAN, after its first step), so distances may be a few hundredths of an Å off its own minimum, or still the last one's. One k-point can split bonds that should be equal, by as much as 6% for a soft centre in a narrow gap, and so a splitting of that size doesn't show a real distortion. A guest's move off its site may be false too. Orbitals are Kohn–Sham ones at the supercell's one k-point, which misses the band edges, and count from that functional's own valence-band top with no correction for the cell's charge, so they aren't transition levels. The nearest atoms needn't all be bonded.", "host_band_edges_on_r²SCAN's_structure_with_the_mean_potentials_aligned": {"r²SCAN": {"valence_band_top_eV": 0.0, "conduction_band_bottom_eV": 8.05}, "HSE06": {"valence_band_top_eV": -1.13, "conduction_band_bottom_eV": 8.34}}, "r²SCAN": {"moments_and_shares": "within VASP's atomic spheres", "by_charge": {"+4": {"is_settled": false, "nearest_atoms_Å": {"F": [1.96, 1.96, 1.98, 1.99]}, "largest_move_of_a_host_atom_Å": 1.91, "the_cell's_moment_μB": 2, "moment_on_the_guest_μB": 1.73, "highest_filled_orbital": {"eV": 1.78, "percent_on_the_guest": 79}, "lowest_empty_orbital": {"eV": 2.52, "percent_on_the_guest": 81}}, "+3": {"is_settled": false, "nearest_atoms_Å": {"F": [2.01, 2.02, 2.07, 2.07, 2.07, 2.07]}, "largest_move_of_a_host_atom_Å": 1.89, "the_cell's_moment_μB": 3, "moment_on_the_guest_μB": 2.63, "highest_filled_orbital": {"eV": 3.16, "percent_on_the_guest": 85}, "lowest_empty_orbital": {"eV": 6.32, "percent_on_the_guest": 90}}, "+2": {"is_settled": false, "nearest_atoms_Å": {"F": [2.08, 2.09, 2.15, 2.15, 2.16, 2.15]}, "largest_move_of_a_host_atom_Å": 0.41, "the_cell's_moment_μB": 2, "moment_on_the_guest_μB": 1.76, "highest_filled_orbital": {"eV": 4.72, "percent_on_the_guest": 85}, "lowest_empty_orbital": {"eV": 5.99, "percent_on_the_guest": 89}}, "+1": {"is_settled": false, "nearest_atoms_Å": {"F": [2.16, 2.17, 2.22, 2.23, 2.24, 2.25], "Mg": [2.68, 2.68]}, "largest_move_of_a_host_atom_Å": 0.6, "the_cell's_moment_μB": 1, "moment_on_the_guest_μB": 0.89, "highest_filled_orbital": {"eV": 5.77, "percent_on_the_guest": 86}, "lowest_empty_orbital": {"eV": 7.12, "percent_on_the_guest": 92}}, "0": {"is_settled": false, "nearest_atoms_Å": {"F": [2.21, 2.21, 2.32, 2.32, 2.33, 2.34], "Mg": [2.61, 2.61, 2.74, 2.74]}, "largest_move_of_a_host_atom_Å": 0.71, "the_cell's_moment_μB": 0, "highest_filled_orbital": {"eV": 6.9, "percent_on_the_guest": 92}, "lowest_empty_orbital": {"eV": 8.37, "percent_on_the_guest": 41}}, "-1": {"is_settled": false, "nearest_atoms_Å": {"F": [2.26, 2.29, 2.48, 2.67], "Mg": [2.68, 2.75]}, "largest_move_of_a_host_atom_Å": 1.11, "the_cell's_moment_μB": 5, "moment_on_the_guest_μB": 3.8, "highest_filled_orbital": {"eV": 6.27, "percent_on_the_guest": 69}, "lowest_empty_orbital": {"eV": 7.83, "percent_on_the_guest": 80}}}}, "HSE06": {"moments_and_shares": "Hirshfeld's and Voronoi's, in our DFT code", "by_charge": {"+4": {"is_settled": false, "nearest_atoms_Å": {"F": [1.93, 1.93, 1.96, 1.96]}, "largest_move_of_a_host_atom_Å": 1.9, "the_cell's_moment_μB": 2, "moment_on_the_guest_μB": 1.63, "highest_filled_orbital": {"eV": 2.02, "percent_on_the_guest": 67}, "lowest_empty_orbital": {"eV": 4.47, "percent_on_the_guest": 70}}, "+3": {"is_settled": false, "nearest_atoms_Å": {"F": [2.0, 2.02, 2.05, 2.05, 2.05, 2.05]}, "largest_move_of_a_host_atom_Å": 1.89, "the_cell's_moment_μB": 3, "moment_on_the_guest_μB": 2.51, "highest_filled_orbital": {"percent_on_the_guest": 73}, "lowest_empty_orbital": {"eV": 8.14, "percent_on_the_guest": 73}}, "+2": {"is_settled": false, "nearest_atoms_Å": {"F": [2.07, 2.08, 2.13, 2.13, 2.14, 2.14]}, "largest_move_of_a_host_atom_Å": 0.41, "the_cell's_moment_μB": 2, "moment_on_the_guest_μB": 1.67, "highest_filled_orbital": {"eV": 5.14, "percent_on_the_guest": 70}, "lowest_empty_orbital": {"eV": 7.95, "percent_on_the_guest": 72}}, "+1": {"is_settled": false, "nearest_atoms_Å": {"F": [2.16, 2.17, 2.21, 2.22, 2.22, 2.22], "Mg": [2.67, 2.68]}, "largest_move_of_a_host_atom_Å": 0.57, "the_cell's_moment_μB": 1, "moment_on_the_guest_μB": 0.84, "highest_filled_orbital": {"eV": 6.42, "percent_on_the_guest": 70}, "lowest_empty_orbital": {"eV": 9.12, "percent_on_the_guest": 72}}, "0": {"is_settled": false, "nearest_atoms_Å": {"F": [2.19, 2.2, 2.29, 2.3, 2.31, 2.31], "Mg": [2.59, 2.61, 2.72, 2.73]}, "largest_move_of_a_host_atom_Å": 0.69, "the_cell's_moment_μB": 0, "highest_filled_orbital": {"eV": 7.5, "percent_on_the_guest": 74}, "lowest_empty_orbital": {"eV": 9.88, "percent_on_the_guest": 12}}, "-1": {"is_settled": false, "nearest_atoms_Å": {"F": [2.28, 2.29, 2.34, 2.81], "Mg": [2.52]}, "largest_move_of_a_host_atom_Å": 2.31, "the_cell's_moment_μB": 5, "moment_on_the_guest_μB": 4.05, "highest_filled_orbital": {"eV": 6.64, "percent_on_the_guest": 57}, "lowest_empty_orbital": {"eV": 9.65, "percent_on_the_guest": 48}}}}, "DD-RSH-CAM": {"moments_and_shares": "Hirshfeld's and Voronoi's, in our DFT code", "by_charge": {"+6": {"is_settled": false, "nearest_atoms_Å": {"F": [1.75, 1.77, 1.78, 1.8, 1.81, 1.81]}, "largest_move_of_a_host_atom_Å": 1.93, "the_cell's_moment_μB": 0, "highest_filled_orbital": {"eV": -0.16, "percent_on_the_guest": 0}, "lowest_empty_orbital": {"eV": 6.91, "percent_on_the_guest": 64}}, "+5": {"is_settled": false, "nearest_atoms_Å": {"F": [1.8, 1.82, 1.85, 1.86, 1.88, 1.88]}, "largest_move_of_a_host_atom_Å": 1.93, "the_cell's_moment_μB": 1, "moment_on_the_guest_μB": 0.82, "highest_filled_orbital": {"eV": 0.82, "percent_on_the_guest": 61}, "lowest_empty_orbital": {"eV": 8.1, "percent_on_the_guest": 67}}, "+4": {"is_settled": false, "nearest_atoms_Å": {"F": [1.91, 1.92, 1.93, 1.93, 1.93, 1.94]}, "largest_move_of_a_host_atom_Å": 1.93, "the_cell's_moment_μB": 2, "moment_on_the_guest_μB": 1.66, "highest_filled_orbital": {"eV": 2.25, "percent_on_the_guest": 67}, "lowest_empty_orbital": {"eV": 9.5, "percent_on_the_guest": 72}}, "+3": {"is_settled": false, "nearest_atoms_Å": {"F": [1.98, 1.98, 2.04, 2.04, 2.05, 2.05]}, "largest_move_of_a_host_atom_Å": 1.92, "the_cell's_moment_μB": 3, "moment_on_the_guest_μB": 2.56, "highest_filled_orbital": {"eV": 3.96, "percent_on_the_guest": 74}, "lowest_empty_orbital": {"eV": 13.61, "percent_on_the_guest": 71}}, "+2": {"is_settled": false, "nearest_atoms_Å": {"F": [2.04, 2.04, 2.12, 2.12, 2.12, 2.12]}, "largest_move_of_a_host_atom_Å": 0.41, "the_cell's_moment_μB": 2, "moment_on_the_guest_μB": 1.7, "highest_filled_orbital": {"eV": 6.59, "percent_on_the_guest": 72}, "lowest_empty_orbital": {"eV": 13.69, "percent_on_the_guest": 69}}, "+1": {"is_settled": false, "nearest_atoms_Å": {"F": [2.14, 2.15, 2.21, 2.21, 2.23, 2.23], "Mg": [2.67, 2.68]}, "largest_move_of_a_host_atom_Å": 0.55, "the_cell's_moment_μB": 1, "moment_on_the_guest_μB": 0.85, "highest_filled_orbital": {"eV": 7.99, "percent_on_the_guest": 73}, "lowest_empty_orbital": {"eV": 14.39, "percent_on_the_guest": 8}}, "-1": {"is_settled": false, "nearest_atoms_Å": {"F": [2.3, 2.31, 2.32, 2.7], "Mg": [2.56]}, "largest_move_of_a_host_atom_Å": 2.23, "the_cell's_moment_μB": 5, "moment_on_the_guest_μB": 4.17, "highest_filled_orbital": {"eV": 8.39, "percent_on_the_guest": 24}, "lowest_empty_orbital": {"eV": 14.68, "percent_on_the_guest": 28}}}}}, "structure": {"host": {"relaxed_in": "r²SCAN", "relaxed_by": "our DFT code", "cell": {"a": 4.619, "c": 3.045}, "sites": [["Mg", "2a", 0, 0, 0], ["F", "4f", 0.303, 0.303, 0]], "starting_structure": "a measured one from the Crystallography Open Database"}, "defect_in_r²SCAN": {"supercell_vectors_Å": [[9.239, 0.0, -3.045], [0.0, 4.619, -9.134], [4.619, 9.239, 0.0]], "the_16_nearest_atoms_from_the_guest_by_charge_Å": {"+4, not settled": [["F", -1.1, -0.81, -1.39], ["F", 1.11, 0.8, 1.39], ["F", 1.13, 0.78, -1.4], ["F", -1.12, -0.79, 1.4], ["F", -1.01, 1.7, 0.01], ["F", 1.01, -1.71, -0.01], ["Mg", 0.05, 2.63, 1.6], ["Mg", -0.05, -2.64, -1.6], ["Mg", -0.04, 2.64, -1.61], ["Mg", 0.04, -2.66, 1.61], ["F", 1.01, 3.15, -0.02], ["F", -1.0, -3.16, 0.03], ["F", -0.94, 1.48, -2.95], ["F", 0.95, -1.49, 2.95], ["F", -0.94, 1.53, 2.94], ["F", 0.95, -1.54, -2.94]], "+3, not settled": [["F", 1.01, -1.74, -0.01], ["F", -1.02, 1.75, 0.02], ["F", -1.15, -0.86, -1.49], ["F", 1.14, 0.87, 1.49], ["F", -1.16, -0.86, 1.48], ["F", 1.16, 0.88, -1.48], ["Mg", -0.05, -2.57, -1.59], ["Mg", 0.02, -2.57, 1.6], ["Mg", 0.04, 2.59, 1.59], ["Mg", -0.02, 2.59, -1.6], ["F", -0.99, -3.19, 0.02], ["F", 0.99, 3.2, -0.02], ["F", 0.96, -1.49, 2.99], ["F", -0.97, 1.51, -2.98], ["F", 0.98, -1.55, -2.98], ["F", -0.99, 1.56, 2.98]], "+2, not settled": [["F", -1.16, 1.72, 0.0], ["F", 1.16, -1.73, 0.0], ["F", 1.33, 0.88, 1.45], ["F", -1.32, -0.89, -1.45], ["F", -1.32, -0.89, 1.45], ["F", 1.33, 0.88, -1.45], ["Mg", -2.7, 0.08, 0.0], ["Mg", 2.71, -0.09, 0.0], ["Mg", 0.01, 2.52, 1.6], ["Mg", -0.02, 2.53, -1.59], ["Mg", 0.0, -2.53, -1.6], ["Mg", 0.02, -2.54, 1.59], ["F", 0.93, 3.18, 0.0], ["F", -0.93, -3.19, 0.0], ["F", -0.89, 1.42, -2.97], ["F", -0.89, 1.42, 2.98]], "+1, not settled": [["F", 1.31, -1.69, -0.32], ["F", -1.31, 1.7, 0.34], ["F", -1.25, -0.94, -1.58], ["F", 1.25, 0.95, 1.59], ["F", 1.44, 0.79, -1.53], ["F", -1.43, -0.78, 1.55], ["Mg", -2.67, 0.16, 0.1], ["Mg", 2.67, -0.15, -0.08], ["Mg", 0.0, 2.38, -1.55], ["Mg", 0.0, -2.37, 1.56], ["Mg", 0.03, -2.48, -1.63], ["Mg", -0.03, 2.5, 1.65], ["F", -0.91, -3.17, 0.0], ["F", 0.91, 3.18, 0.02], ["F", -0.91, 1.42, -3.02], ["F", 0.91, -1.41, 3.04]], "0, not settled": [["F", -1.36, 1.68, 0.46], ["F", 1.36, -1.69, -0.44], ["F", -1.44, -0.78, 1.64], ["F", 1.44, 0.77, -1.65], ["F", -1.23, -0.98, -1.72], ["F", 1.24, 0.98, 1.72], ["Mg", -2.6, 0.12, 0.1], ["Mg", 2.61, -0.12, -0.1], ["Mg", 0.02, 2.28, -1.52], ["Mg", 0.0, -2.29, 1.51], ["Mg", -0.01, 2.48, 1.63], ["Mg", 0.02, -2.48, -1.63], ["F", -0.88, -3.25, -0.01], ["F", 0.89, 3.25, 0.01], ["F", -0.93, 1.44, -3.08], ["F", 0.95, -1.44, 3.08]], "-1, not settled": [["F", 1.2, -1.67, -0.93], ["F", 0.96, 1.43, 1.51], ["F", 0.78, 1.09, -2.08], ["F", -1.82, 1.87, -0.56], ["Mg", 2.62, -0.34, -0.46], ["Mg", -0.93, -2.27, 1.24], ["Mg", -0.7, 2.5, 1.17], ["Mg", -2.82, 0.04, -0.47], ["Mg", -0.56, -2.22, -1.91], ["F", 0.25, -1.3, 2.78], ["F", 2.62, -0.9, 1.38], ["F", -2.07, -0.92, -2.15], ["Mg", 1.67, 0.13, 2.75], ["Mg", -0.62, 2.49, -1.97], ["F", 0.29, 3.29, -0.4], ["F", -2.78, -1.48, 1.54]]}}}, "notes": {"on all the methods": ["Charges from +6 to −2 were calculated, in a supercell of 78 atoms whose images lie 9.7 Å apart. There, at one mean-value k-point, away from Γ, VASP relaxed 38 defect structures with PBEsol, and then, with r²SCAN, the best at each charge that the defect held. A relaxation stops, often at its first step in the second functional, once it is predicted to gain under 4 meV more in the first or 8 meV in the second (16 after its first step), and that gain is counted. One that runs out of steps may have up to 50 meV left. The size correction (after Kumagai and Oba) uses a static permittivity of 4.6 to 5.4 by axis.", "Only its likeliest places were calculated, so a lower one may have been missed.", "A guest that takes a host atom's site, and leaves that atom between the others, can count as this defect too, but the search often misses such forms. The values aren't compared with those of the two as separate defects, which may cost less.", "Only the nearest neighbours are listed, so longer bonds may be left out.", "Every value leaves out spin–orbit coupling, which in r²SCAN hardly changes the host's gap.", "The host was relaxed with its symmetry kept. On a coarser k-mesh that both codes took, VASP's gap with the supercell's PAW files differs from our DFT code's in HSE06 by −0.035 eV (−0.4%), and in DD-RSH-CAM by −0.087 eV (−0.6%). The conduction-band bottom is set by our DFT code's gap, so depths below it from VASP's cells would change by as much against VASP's own.", "DD-RSH-CAM's share of exact exchange comes from the electronic permittivity in r²SCAN, and wasn't made self-consistent. Fitted to the screening in the random-phase approximation on r²SCAN's bands, its inverse range is 1.53 Å⁻¹.", "The search can miss a lower structure. In the quickest 59 settled defects of a random sample, twelve further random starting structures at each charge that they held lowered the least energy at some Fermi level by over 0.1 eV in 8, in r²SCAN's first supercell, and by up to 1.3 eV (26% of that gap). This record's search had no such random structures.", "To scale any error here, 0.1 eV is 1.1% of this crystal's gap in HSE06. The tests and other runs of ours that the methods' notes cite mostly used earlier builds of the programs."], "on r²SCAN": ["The band edges are HSE06's, by our DFT code, 9.5 eV apart, with the top placed by VASP. Aligned by the mean electrostatic potential, HSE06's valence-band top lies 1.13 eV below r²SCAN's, and its conduction-band bottom 0.29 eV above r²SCAN's, whose gap is 8.05 eV with the supercell's settings. Unless it is said below, a deep level stays put while those edges move, so its depth changes by that edge's shift.", "The defect's levels aren't settled, since at a charge of +6 and +1 a run didn't finish or didn't settle.", "The study goes on without counting those runs of the defect, so none of the numbers below is settled.", "At a charge of +3, with three unpaired electrons and 93% of the atoms' spin on one Mo, it has 6 F at 2.01 to 2.07 Å, and 2 Mg atoms have moved 1.9 Å away from it. At a charge of +2, with two unpaired electrons and 93% of the atoms' spin on one Mo, it has 6 F at 2.08 to 2.16 Å. At a charge of +1, with one unpaired electron and 95% of the atoms' spin on one Mo, it has 6 F at 2.16 to 2.25 Å. At a charge of 0, it has 6 F at 2.21 to 2.34 Å and 2 Mg at 2.61 Å, and 2 F atoms have moved 0.7 Å away from it.", "Where the energy is below zero, the defect would form until it had moved the Fermi level.", "Its luminescence isn't settled, since its levels aren't, so these numbers are only for information. The atoms then move, by 11.8 amu^½ Å in mass-weighted distance, and give 3.16 eV to phonons, so the emission peaks at 2.36 eV. The motion and its forces are only those within the cell. By the forces that set off that motion, the phonons' mean energy is 49 meV, and so the Huang–Rhys factor is 65. That makes the band 0.92 eV wide at half its height in the cold, and 1.08 eV at 300 K. The two states' parabolas cross 0.44 eV up, which is the classical barrier to capture without light. Any error in HSE06's gap passes into these energies.", "At a charge of +6 and +1 at least one starting structure didn't settle, or moved atoms too far out for this cell, and is left out. Where Mo has a partly filled d or f shell, its levels are less sure, since r²SCAN misplaces such a shell.", "The chemical potentials rest on energies at 0 K in r²SCAN, by our DFT code, of the elements, the host and any competing phases, each relaxed within its symmetry and searched for lower magnetic states in small cells. Those phases were picked from lists of known and predicted crystals by earlier calculations and learned potentials' estimates, so one may have been missed. Unmeasured cells that seem to be only the host with a little of the guest weren't counted."], "on HSE06": ["The defect's levels aren't settled, since at a charge of +6 and +1 a run didn't finish or didn't settle. The study goes on without counting those runs of the defect, so none of the numbers below is settled.", "Our DFT code then relaxed the perfect cell and 15 of the defect's structures in HSE06, on the same lattice. The perfect cell's atoms hardly moved. The valence-band top and the gap of 9.47 eV are HSE06's by our DFT code for the crystal's own cell, whose atoms were relaxed likewise, but on a k-mesh and with its symmetry kept. That hardly changed the gap.", "At each structure's end our DFT code searched for a lower electronic state, with the net spin free. The atoms were held in that search, so it can miss a state that is lower only once they have moved. For the states that count it found none more than 0.03 eV lower.", "At a charge of +6 the defect was also relaxed from the structure and spin that it has in DD-RSH-CAM, which gave no clearly lower state that it holds tightly. At a charge of −1 the defect was also relaxed from the structure and spin that it has in DD-RSH-CAM, which gave the state that counts, whose gain on relaxing is from there.", "At a charge of +4, with two unpaired electrons and 82% of the atoms' spin on one Mo, it has 6 F at 1.93 to 1.96 Å, and 2 Mg atoms have moved 1.9 Å away from it. At a charge of +3, with three unpaired electrons and 84% of the atoms' spin on one Mo, it has 6 F at 2.00 to 2.05 Å, and 2 Mg atoms have moved 1.9 Å away from it. At a charge of +2, with two unpaired electrons and 84% of the atoms' spin on one Mo, it has 6 F at 2.07 to 2.14 Å. At a charge of +1, with one unpaired electron and 84% of the atoms' spin on one Mo, it has 6 F at 2.16 to 2.22 Å. At a charge of 0, it has 6 F at 2.19 to 2.31 Å and 2 Mg at 2.60 Å.", "The defect's own relaxation in HSE06 gained 0.05 eV at +6, 0.06 eV at +5, 0.03 eV at +4, 0.02 eV at +3, 0.02 eV at +2, 0.04 eV at +1, 0.01 eV at 0, 0.15 eV at −1 and 0.04 eV at −2.", "Its luminescence isn't settled, since its levels aren't, so these numbers are only for information. The atoms then move, by 11.8 amu^½ Å in mass-weighted distance, and give 3.19 eV to phonons, so the emission peaks at 2.33 eV. The motion and its forces are only those within the cell. By the forces that set off that motion, the phonons' mean energy is 50 meV, and so the Huang–Rhys factor is 63. That makes the band 0.94 eV wide at half its height in the cold, and 1.09 eV at 300 K. The two states' parabolas cross 0.43 eV up, which is the classical barrier to capture without light. Any error in HSE06's gap passes into these energies.", "At a charge of +6 and +1 at least one starting structure didn't settle, or moved atoms too far out for this cell, and is left out. Where Mo has a partly filled d or f shell, its levels are less sure, since its starting structures and spins come from semilocal functionals, and a hybrid too can misplace such a shell."], "on DD-RSH-CAM": ["The defect's levels aren't settled, since at a charge of +6 and +1 a run didn't finish or didn't settle. The study goes on without counting those runs of the defect, so none of the numbers below is settled.", "Our DFT code then relaxed the perfect cell and 14 of the defect's structures in DD-RSH-CAM, on the same lattice. The perfect cell's atoms moved by up to 0.01 Å, which gained 0.03 eV, and the defect's structures were given the same moves beforehand. The valence-band top and the gap of 14.21 eV are DD-RSH-CAM's by our DFT code for the crystal's own cell, whose atoms were relaxed likewise, but on a k-mesh and with its symmetry kept. That widened the gap by 0.01 eV. DD-RSH-CAM's share of exact exchange falls from 100% at short range to 51% at long range, which is the inverse of the crystal's electronic permittivity, and is half way between at 0.3 Å.", "At each structure's end our DFT code searched for a lower electronic state, with the net spin free. The atoms were held in that search, so it can miss a state that is lower only once they have moved. For the states that count it found none more than 0.03 eV lower.", "At a charge of −1 the defect was also relaxed from the structure and spin that it has in HSE06, which gave no clearly lower state that it holds tightly.", "It takes more than one electron at once (negative U), and there the charge 0 lies 0.28 eV higher.", "That puts (+4/+3) 8.04 eV, (+3/+2) 3.94 eV, (+2/+1) 3.45 eV, (+1/0) 1.69 eV and (0/−1) 0.81 eV below HSE06's conduction-band bottom.", "At a charge of +4, with two unpaired electrons and 83% of the atoms' spin on one Mo, it has 6 F at 1.93 Å, and 2 Mg atoms have moved 1.9 Å away from it. At a charge of +5, with one unpaired electron and 79% of the atoms' spin on one Mo, it has 6 F at 1.80 to 1.88 Å, and 2 Mg atoms have moved 1.9 Å away from it. At a charge of +3, with three unpaired electrons and 85% of the atoms' spin on one Mo, it has 6 F at 1.98 to 2.05 Å, and 2 Mg atoms have moved 1.9 Å away from it. At a charge of +6, it has 6 F at 1.75 to 1.81 Å, and 2 Mg atoms have moved 1.9 Å away from it. At a charge of +2, with two unpaired electrons and 85% of the atoms' spin on one Mo, it has 6 F at 2.04 to 2.12 Å.", "The defect's own relaxation in DD-RSH-CAM gained 0.64 eV at +6, 0.51 eV at +5, 0.30 eV at +4, 0.21 eV at +3, 0.12 eV at +2, 0.08 eV at +1, 0.05 eV at 0, 0.80 eV at −1 and 0.21 eV at −2.", "Its luminescence isn't settled, since its levels aren't, so these numbers are only for information. Of that relaxation, 1.45 eV is the correction for the cell's size, mostly for the ions' polarisation beyond it. The motion and its forces are only those within the cell. An atom moves by 1.5 Å or more, even to the nearest copy of the final structure. By the forces that set off that motion, the phonons' mean energy is 50 meV, and so the Huang–Rhys factor is 71. That makes the band 0.98 eV wide at half its height in the cold, and 1.14 eV at 300 K. The two states' parabolas cross 2.3 eV up, which is the classical barrier to capture without light. Any error in DD-RSH-CAM's gap passes into these energies.", "At a charge of +6 and +1 at least one starting structure didn't settle, or moved atoms too far out for this cell, and is left out. Where Mo has a partly filled d or f shell, its levels are less sure, since its starting structures and spins come from semilocal functionals, and a hybrid too can misplace such a shell. That near the valence-band top, and at so high a charge, (+6/+5) may not lie in the gap at all, given the error of the correction for the cell's size. At a charge of +6 the correction for the cell's size is 13.5 eV. It takes the charge as a point, and hasn't been tested here at so high a charge, so what rests on that state is less sure than usual."]}, "run_times": ["HSE06 single point, with a search for lower states, in our DFT code, 2 runs (78 to 79 atoms): 225 to 359 s each on 8 vCPUs (AMD EPYC).", "HSE06 relaxation, with a search for lower states, in our DFT code, 16 runs (78 to 79 atoms): 119 to 3,588 s each on 8 vCPUs (AMD EPYC, Intel Xeon).", "HSE06 band edges of the host in our DFT code (6 atoms): 5 s on 16 vCPUs (AMD EPYC).", "HSE06 relaxation of the host's own cell in our DFT code (6 atoms): 10 s on 8 vCPUs (AMD EPYC).", "HSE06 band edges of the host in our DFT code (6 atoms): 11 s on 8 vCPUs (AMD EPYC).", "DD-RSH-CAM single point, with a search for lower states, in our DFT code, 2 runs (78 to 79 atoms): 546 to 648 s each on 8 vCPUs (AMD EPYC, Intel Xeon).", "DD-RSH-CAM relaxation, with a search for lower states, in our DFT code, 16 runs (78 to 79 atoms): 270 to 11,979 s each on 8 vCPUs (AMD EPYC, Intel Xeon).", "DD-RSH-CAM band edges of the host in our DFT code (6 atoms): 10 s on 16 vCPUs (AMD EPYC).", "DD-RSH-CAM relaxation of the host's own cell in our DFT code (6 atoms): 80 s on 8 vCPUs (Intel Xeon).", "DD-RSH-CAM band edges of the host in our DFT code (6 atoms): 14 s on 8 vCPUs (AMD EPYC)."]}